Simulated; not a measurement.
{"formula": "BaCaZn4", "space_group": "Immm", "property": "relaxed structure and formation energy", "method": {"name": "r²SCAN", "program": "dft", "known_error": "On alloys and other crystals with few anions or none in our tests, it missed measured formation enthalpies by 0.05 eV per atom and volumes by 1.5% on average. Its competing phases and elements may have used any of our builds. Put on one zero, their energies agreed within 0.13 meV per atom in nine of ten, but about one magnetic run in fifty ended in another state."}, "notes": ["A learned potential took the relaxation's first steps, and DFT finished it. No distortion of lower symmetry was looked for, except any that an order of spins or orbitals brings, so the crystal may be unstable against one.", "The hull is built from a list of measured and predicted phases of these elements, in the same method. Most of those were relaxed by a learned potential and then loosely by DFT, which in a few left the potential's cell as it was.", "The states at the Fermi level are averaged over about 0.1 eV.", "The formation energy is relative to bcc Ba, fcc Ca and hcp Zn.", "Our list of phases has no other structure of this formula, so none was compared."], "structure": {"cell": {"a": 4.449, "b": 7.814, "c": 8.602}, "sites": [["Ba", "2a", 0, 0, 0], ["Ca", "2c", 0.5, 0.5, 0], ["Zn", "8l", 0, 0.3346, 0.238]], "relaxed_in": "r²SCAN", "before_relaxation": {"source": "a calculated one from the Alexandria database", "space_group": "Immm", "cell": {"a": 4.499, "b": 7.977, "c": 8.561}, "sites": [["Ba", "2a", 0, 0, 0], ["Ca", "2c", 0.5, 0.5, 0], ["Zn", "8l", 0, 0.335, 0.2366]]}}, "values": {"formation_energy_eV_per_atom": -0.22, "energy_above_hull_meV_per_atom": 52, "cohesive_energy_eV_per_atom": 1.89, "band_gap_eV": 0.0, "states_at_fermi_level_per_eV_per_atom": 0.62, "unenhanced_sommerfeld_coefficient_mJ_per_K2_per_mol_of_atoms": 1.47, "density_g_per_cm3": 4.87, "volume_Å3_per_atom": 24.92, "magnetic_order": "none", "dimensions_of_bonding": 3, "is_polar": false, "nearest_neighbours_Å": {"Zn–Zn": 2.58, "Ca–Zn": 3.29, "Ba–Zn": 3.32}, "neighbours": {"Ba": "12 Zn (4 at 3.32 and 8 at 3.42 Å)", "Ca": "12 Zn (8 at 3.29 and 4 at 3.45 Å)", "Zn": "3 Zn (1 at 2.58 and 2 at 2.60 Å), 3 Ca (2 at 3.29 and 1 at 3.45 Å) and 3 Ba (1 at 3.32 and 2 at 3.42 Å)"}, "lowest_mixture_of_other_formulas": [{"formula": "CaZn2", "space_group": "Imma", "share_of_atoms": 0.5, "formation_energy_eV_per_atom": -0.318, "structure_is_from": "the Materials Project"}, {"formula": "Ba2Zn3", "space_group": "Immm", "share_of_atoms": 0.357, "formation_energy_eV_per_atom": -0.215, "structure_is_from": "Alexandria"}, {"formula": "BaZn5", "space_group": "Cmcm", "share_of_atoms": 0.143, "formation_energy_eV_per_atom": -0.26, "structure_is_from": "the Materials Project"}], "energy_above_that_mixture_meV_per_atom": 52}, "notes_on_the_results": {"notes": ["No lower state came from starting with parallel spins. The first, coarse run had moments, which died in the relaxation."]}, "run_times": {"relaxation_and_ground_state": ["The learned potential PET-MAD, first guess at the structure, which DFT may not use (6 atoms): 10 s on 4 vCPUs (AMD EPYC).", "r²SCAN single point, 5 runs (6 atoms): from 8 s (256 k-points, light settings) to 15 s (256 k-points, spin-polarised, light settings) on 4 vCPUs (AMD EPYC), summing to 61 s.", "r²SCAN relaxation (6 atoms, 288 k-points, spin-polarised, 5 steps): 15 s on 16 vCPUs (AMD EPYC).", "r²SCAN single point with band energies (6 atoms, 320 k-points, bands at 231 k-points): 14 s on 16 vCPUs (AMD EPYC).", "Together these used 12 vCPU-minutes."]}}